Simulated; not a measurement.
{"formula": "C7H7NO2", "space_group": "P2_1", "property": "band gap", "method": {"name": "HSE06, without phonons or spin–orbit coupling, but for the values that name the coupling", "program": "dft", "known_error": "In our tests on crystals of molecules or rare-gas atoms, HSE06's gap was 2 to 4.6 eV narrower than our G₀W₀'s and 3.8 narrower than one measured band gap, though 0.3 above one edge of absorption."}, "notes": ["HSE06's band edges were sought on its k-mesh, at points where the ground state's bands lie at or near their edges, and where its own levels pointed to a narrower gap. So a place that symmetry doesn't fix is usually taken from those bands, and is only rough.", "Coordinates of k are in the reciprocal axes of the conventional cell."], "values": {"band_gap_eV": 4.83, "gap_type": "indirect", "valence_top_at": "near k = (0.4, 0, −0.5)", "conduction_bottom_at": "zone-boundary point k = (0, 0, 0.5)", "least_direct_gap_eV": 4.87, "least_direct_gap_at": "near k = (0.2, 0, −0.5)", "band_gap_with_spin_orbit_eV": 4.83}, "structure": {"cell": {"a": 3.672, "b": 13.637, "c": 5.926, "beta": 92.68}, "sites": [["C", "2a", 0.0011, 0, 0.4578], ["C", "2a", 0.0875, 0.6778, 0.4679], ["C", "2a", 0.1286, 0.581, 0.3989], ["C", "2a", 0.2803, 0.5649, 0.1913], ["C", "2a", 0.3351, 0.7388, 0.1447], ["C", "2a", 0.3843, 0.6442, 0.0638], ["C", "2a", 0.4452, 0.8268, 0.0157], ["H", "2a", 0.0333, 0.1936, 0.3722], ["H", "2a", 0.0636, 0.8576, 0.45], ["H", "2a", 0.2086, 0.8714, 0.9648], ["H", "2a", 0.3158, 0.491, 0.1304], ["H", "2a", 0.4148, 0.3064, 0.1355], ["H", "2a", 0.3783, 0.3737, 0.8774], ["H", "2a", 0.5079, 0.632, 0.9039], ["O", "2a", 0.048, 0.4124, 0.4538], ["O", "2a", 0.1434, 0.0145, 0.2787], ["N", "2a", 0.1864, 0.7543, 0.3456]], "relaxed_in": "r²SCAN+rVV10", "starting_structure": "a measured one from the Crystallography Open Database"}, "ground_state": {"method": "r²SCAN+rVV10", "program": "dft", "energy_above_hull_meV_per_atom": 169, "band_gap_eV": 3.77, "magnetic_order": "none"}, "notes_on_the_results": {"notes": ["Spin–orbit coupling doesn't change the gap in r²SCAN on this structure, and so is taken not to change HSE06's.", "The remaining notes are on the crystal's structure and ground state.", "Its volume ends 8% smaller than in the measured structure from which it began. The calculation leaves out thermal and zero-point expansion."]}, "run_times": {"this_property": ["HSE06 single point with band energies (34 atoms, 20 k-points, bands at 9 k-points): 18 s on 16 vCPUs (AMD EPYC).", "r²SCAN single point (34 atoms, 30 k-points): 17 s on 4 vCPUs (AMD EPYC).", "r²SCAN single point (34 atoms, 128 k-points): 13 s on 16 vCPUs (AMD EPYC).", "r²SCAN single point with band energies, 3 runs (34 atoms, 30 k-points): from 5 s (bands at 20 k-points) to 12 s (bands at 78 k-points) on 16 vCPUs (AMD EPYC), summing to 26 s.", "r²SCAN+SOC single point with band energies (34 atoms, 30 k-points, with a search for the band edges over many further k-points): 62 s on 16 vCPUs (AMD EPYC).", "Together these used 33 vCPU-minutes.", "Of these, the runs added for a study of the band edges with spin–orbit coupling (methods run: r²SCAN, r²SCAN+SOC) used 28 vCPU-minutes.", "A calculation may also rest on runs that weren't added for it."]}}